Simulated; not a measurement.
{"material": "Al0.75Sc0.25N with Gd on 16.7% of the cation sites, stress-free", "series": ["Wurtzites with 8 Gd on cation sites, in a cell of 48 formula units, stress-free: the host changes", "Al0.75Sc0.25N with 8 X on cation sites, in a cell of 48 formula units, stress-free: the element X changes", "Al0.75Sc0.25N with n Gd on cation sites, in a cell of 48 formula units, stress-free: the number n changes"], "method": "Plane-wave PAW DFT in our DFT code, with static nuclei, in a neutral periodic cell of 48 formula units, Al28Sc12Gd8N48. Structures were searched with the learned potential PET-MAD, which also proposed the steps, and relaxed on r²SCAN+rVV10's forces at the k-point (¼, ¼, ¼). Values in r²SCAN, PBEsol and LDA are each relaxed again in that functional, on its own lattice, and HSE06's are single points on the r²SCAN+rVV10 structures. Energies, gaps and charges are taken on four k-points that include Γ, after a search for lower electronic states, which also tries spin in the main method, and in the others if the gap is narrow. A gap is between the last filled and the first empty level there, a defect's included. The smooth cutoff is centred at 570 eV, or 510 eV in HSE06. The cell's size and c/a are free, and it keeps its hexagonal or cubic shape. The cations are in one fixed quasi-random arrangement. The 4f shell of Gd is held in the core. Coordinations are Hoppe's effective ones, with their weighted bond lengths. The layered structure is the wurtzite's own cell, relaxed with each column's mean buckling held at zero, so it needn't be a minimum. Rock salt and zinc blende have a quasi-random arrangement of their own. Two cells' levels are lined up by the mean electrostatic potential at their N atoms. There is no vibrational, surface or interface energy.", "known_errors": ["The checks against measurements give mean differences, for r²SCAN+rVV10 unless another method is named. Our marks were set beforehand. A value's is in brackets, and changes between compositions or stresses have to be within 50% of their size, with 80% going the right way.", "The lattice constant a, against AlScN and GaScN films: 0.8% off on 13 values (mark 1%); the changes are 31% off; 9 of 9 go the right way. This met our marks.", "The ratio c/a, against AlScN, AlBN, GaScN and ZnMgO films: 0.9% off on 20 values (mark 1.5%); the changes are 33% off; 12 of 12 go the right way. This met our marks.", "The HSE06 gap, against AlScN, AlBN, AlYN and ZnMgO films: 12% off on 13 values (mark 10%); the changes are 39% off; 7 of 8 go the right way. This missed our marks.", "The dopant's share past which rock salt is lower than wurtzite, against where it first appears in films: 33% off on 4 values (mark 25%). This missed our marks. It's 49% against 35 to 40% in AlScN, 37% against 58% in ZnMgO, and 19% against 30% in AlCrN.", "Other dopants weren't checked, nor the effects of vacancies or strain.", "VASP's r²SCAN+rVV10 differs by 1% on 7 energies (of 339 meV per formula unit on average).", "In undoped crystals, on 33 energies (of 350 meV per formula unit on average), the differences from the RPA are 3% for r²SCAN+rVV10, 5% for r²SCAN, 9% for PBEsol, 6% for LDA and 4% for HSE06.", "A doped cell's stress-free phases are searched twice, the second time harder. So a lower form may remain.", "Another quasi-random arrangement of the dopants changed 36 energies between phases by 5% on average, and 27 meV per formula unit at most."], "energy_over_the_wurtzite_phase_meV_per_formula_unit": {"layered hexagonal (held flat)": {"r²SCAN+rVV10": 141.9, "r²SCAN": 150.8, "PBEsol": 102.7, "LDA": 98.9, "HSE06": 138.8, "methods_agree_on_the_sign": "yes"}, "rock salt": {"r²SCAN+rVV10": 192.2, "r²SCAN": 235.9, "PBEsol": 118.8, "LDA": 102.5, "HSE06": 210.0, "methods_agree_on_the_sign": "yes"}, "zinc blende": {"r²SCAN+rVV10": 115.8, "r²SCAN": 114.7, "PBEsol": 109.0, "LDA": 112.2, "HSE06": 120.0, "methods_agree_on_the_sign": "yes"}}, "lowest_of_these": {"r²SCAN+rVV10": "wurtzite", "r²SCAN": "wurtzite", "PBEsol": "wurtzite", "LDA": "wurtzite", "HSE06": "wurtzite"}, "changes": {"from": "AlN with Sc on 25% of the cation sites, stress-free", "the layered hexagonal (held flat) phase's energy over the wurtzite phase's, in meV per formula unit": {"r²SCAN+rVV10": 30.3, "r²SCAN": 28.5, "PBEsol": 27.9, "LDA": 32.5, "HSE06": 29.1, "methods_agree_on_the_sign": "yes"}, "the rock salt phase's energy over the wurtzite phase's, in meV per formula unit": {"r²SCAN+rVV10": 34.5, "r²SCAN": 33.5, "PBEsol": 44.3, "LDA": 49.1, "HSE06": 49.7, "methods_agree_on_the_sign": "yes"}, "the zinc blende phase's energy over the wurtzite phase's, in meV per formula unit": {"r²SCAN+rVV10": 16.0, "r²SCAN": 15.8, "PBEsol": 15.6, "LDA": 15.7, "HSE06": 16.3, "methods_agree_on_the_sign": "yes"}, "the wurtzite phase's gap, in eV": {"r²SCAN+rVV10": -0.7, "r²SCAN": -0.7, "PBEsol": -0.64, "LDA": -0.63, "HSE06": -0.79, "methods_agree_on_the_sign": "yes"}, "the wurtzite phase's last filled and first empty levels, in eV": {"HSE06": [0.35, -0.43]}}, "phases": {"wurtzite": {"search": "PET-MAD relaxed 51 starts, of which 51 kept this phase, and r²SCAN+rVV10 refined 2.", "r²SCAN+rVV10": {"a_A": 3.352, "c_A": 5.103, "c_over_a": 1.522, "mean_u": 0.3972, "least_and_most_buckling_of_a_column_A": [0.26, 0.69], "volume_per_cation_site_A3": 24.83, "by_element": {"Al": {"coordination": 3.9, "bond_A": 1.918, "bader_charge_e": 2.48}, "Gd": {"coordination": 4.1, "bond_A": 2.245, "bader_charge_e": 1.86}, "Sc": {"coordination": 4.0, "bond_A": 2.098, "bader_charge_e": 1.88}, "N": {"coordination": 3.5, "bond_A": 1.972, "bader_charge_e": -2.23}}}, "r²SCAN": {"a_A": 3.356, "c_A": 5.121}, "PBEsol": {"a_A": 3.358, "c_A": 5.075}, "LDA": {"a_A": 3.333, "c_A": 5.021}, "gap_eV": {"r²SCAN+rVV10": 3.23, "r²SCAN": 3.27, "PBEsol": 2.79, "LDA": 2.77, "HSE06": 4.02}}, "layered hexagonal (held flat)": {"r²SCAN+rVV10": {"a_A": 3.516, "c_A": 4.478, "c_over_a": 1.274, "mean_u": 0.5, "least_and_most_buckling_of_a_column_A": [0.0, 0.0], "volume_per_cation_site_A3": 23.97, "by_element": {"Al": {"coordination": 4.1, "bond_A": 1.978, "bader_charge_e": 2.49}, "Gd": {"coordination": 4.8, "bond_A": 2.271, "bader_charge_e": 1.86}, "Sc": {"coordination": 4.7, "bond_A": 2.127, "bader_charge_e": 1.89}, "N": {"coordination": 4.1, "bond_A": 2.038, "bader_charge_e": -2.23}}}, "r²SCAN": {"a_A": 3.521, "c_A": 4.489}, "PBEsol": {"a_A": 3.521, "c_A": 4.453}, "LDA": {"a_A": 3.493, "c_A": 4.412}, "gap_eV": {"r²SCAN+rVV10": 1.56, "r²SCAN": 1.59, "PBEsol": 1.19, "LDA": 1.12, "HSE06": 2.29}, "last_filled_and_first_empty_levels'_shifts_from_the_wurtzite_phase_eV": {"HSE06": [1.06, -0.67]}}, "rock salt": {"search": "PET-MAD relaxed 51 starts, of which 51 kept this phase, and r²SCAN+rVV10 refined 3.", "r²SCAN+rVV10": {"a_A": 4.372, "volume_per_cation_site_A3": 20.89, "by_element": {"Al": {"coordination": 5.2, "bond_A": 2.067, "bader_charge_e": 2.5}, "Sc": {"coordination": 5.7, "bond_A": 2.199, "bader_charge_e": 1.89}, "Gd": {"coordination": 5.7, "bond_A": 2.334, "bader_charge_e": 1.87}, "N": {"coordination": 5.2, "bond_A": 2.125, "bader_charge_e": -2.24}}}, "r²SCAN": {"a_A": 4.383}, "PBEsol": {"a_A": 4.363}, "LDA": {"a_A": 4.327}, "gap_eV": {"r²SCAN+rVV10": 1.2, "r²SCAN": 1.28, "PBEsol": 0.76, "LDA": 0.68, "HSE06": 1.91}, "last_filled_and_first_empty_levels'_shifts_from_the_wurtzite_phase_eV": {"HSE06": [0.92, -1.19]}}, "zinc blende": {"search": "PET-MAD relaxed 51 starts, of which 51 kept this phase, and r²SCAN+rVV10 refined 2.", "r²SCAN+rVV10": {"a_A": 4.641, "volume_per_cation_site_A3": 24.99, "by_element": {"Al": {"coordination": 4.0, "bond_A": 1.924, "bader_charge_e": 2.48}, "Sc": {"coordination": 4.0, "bond_A": 2.079, "bader_charge_e": 1.85}, "Gd": {"coordination": 4.0, "bond_A": 2.248, "bader_charge_e": 1.83}, "N": {"coordination": 3.6, "bond_A": 1.981, "bader_charge_e": -2.21}}}, "r²SCAN": {"a_A": 4.649}, "PBEsol": {"a_A": 4.64}, "LDA": {"a_A": 4.601}, "gap_eV": {"r²SCAN+rVV10": 2.87, "r²SCAN": 2.9, "PBEsol": 2.47, "LDA": 2.45, "HSE06": 3.63}, "last_filled_and_first_empty_levels'_shifts_from_the_wurtzite_phase_eV": {"HSE06": [-0.1, -0.49]}}}, "r²SCAN+rVV10_structure_of_the_wurtzite_phase": {"cell_A": [[10.056, 0.0, 0.0], [0.0, 11.612, 0.0], [0.0, 0.0, 10.205]], "fractional_positions": {"Al": "0.0023 0.0029 0.0047; 0.1622 0.2457 0.0160; 0.9937 0.1569 0.2485; 0.1679 0.4115 0.2436; 0.9949 0.0017 0.5011; 0.9968 0.1521 0.7550; 0.0026 0.4884 0.0134; 0.1607 0.9259 0.2568; 0.0083 0.5103 0.5028; 0.1614 0.7577 0.5117; 0.9980 0.6760 0.7595; 0.1586 0.9219 0.7490; 0.3441 0.1657 0.2564; 0.5020 0.4054 0.2639; 0.5147 0.2488 0.4973; 0.3341 0.4955 0.0199; 0.4953 0.7556 0.0094; 0.5023 0.9234 0.2514; 0.4908 0.7530 0.4980; 0.4907 0.9181 0.7596; 0.8451 0.2413 0.0048; 0.6682 0.1685 0.2455; 0.8338 0.2410 0.4979; 0.6745 0.1582 0.7600; 0.8327 0.7599 0.0117; 0.8330 0.9318 0.2465; 0.6628 0.4944 0.4999; 0.8457 0.9204 0.7669", "Gd": "0.1641 0.2471 0.4799; 0.1719 0.4191 0.7623; 0.0080 0.6702 0.2349; 0.6666 0.0137 0.5087; 0.8454 0.4013 0.7306; 0.6675 0.4932 0.9962; 0.8322 0.7531 0.4924; 0.6640 0.6795 0.7529", "Sc": "0.1658 0.7561 0.9803; 0.3213 0.9984 0.0087; 0.4950 0.2489 0.9973; 0.3341 0.9889 0.4859; 0.3297 0.1583 0.7449; 0.4963 0.4073 0.7286; 0.3323 0.6805 0.2421; 0.3351 0.5110 0.4749; 0.3342 0.6731 0.7421; 0.6680 0.9974 0.9854; 0.8358 0.4008 0.2594; 0.6554 0.6704 0.2414", "N": "0.0032 0.0021 0.1908; 0.1679 0.2414 0.2111; 0.9774 0.1540 0.4320; 0.1556 0.4326 0.4328; 0.9985 0.9980 0.6922; 0.1479 0.2347 0.7002; 0.0024 0.1625 0.9479; 0.1704 0.4135 0.9855; 0.0060 0.4810 0.1956; 0.1794 0.7807 0.1784; 0.0216 0.6647 0.4527; 0.1461 0.9143 0.4446; 0.0072 0.5286 0.6879; 0.1546 0.7611 0.7093; 0.9844 0.6562 0.9593; 0.1509 0.9284 0.9331; 0.3313 0.0046 0.2197; 0.5008 0.2487 0.2014; 0.3650 0.1633 0.4435; 0.5096 0.4064 0.4527; 0.3283 0.9872 0.6981; 0.5192 0.2284 0.6870; 0.3170 0.1693 0.9519; 0.4716 0.4149 0.9348; 0.3398 0.4891 0.2124; 0.4955 0.7705 0.1912; 0.3235 0.6916 0.4521; 0.5037 0.9022 0.4329; 0.3416 0.5088 0.6746; 0.4889 0.7737 0.6816; 0.3459 0.6563 0.9603; 0.4861 0.9067 0.9438; 0.6623 0.0073 0.2015; 0.8362 0.2302 0.1886; 0.6734 0.1938 0.4268; 0.8418 0.4157 0.4715; 0.6673 0.9916 0.7408; 0.8334 0.2088 0.6808; 0.6814 0.1769 0.9428; 0.8606 0.3982 0.9565; 0.6580 0.4869 0.2142; 0.8224 0.7726 0.2014; 0.6364 0.6526 0.4529; 0.8459 0.9327 0.4295; 0.6625 0.4957 0.6910; 0.8540 0.7682 0.7121; 0.6656 0.6887 0.9787; 0.8516 0.9153 0.9533"}}, "run_times": ["one phase's search with PET-MAD, and its r²SCAN+rVV10 relaxations in our DFT code, 6 runs (96 atoms): 162 to 595 s each on 8 vCPUs (AMD EPYC, Intel Xeon).", "one route's r²SCAN+rVV10 relaxations and elastic bands in our DFT code, with starts and steps from PET-MAD (96 atoms): 820 s on 8 vCPUs (AMD EPYC).", "r²SCAN+rVV10 single points in our DFT code, with a search for lower electronic states and Bader charges (96 atoms): 678 s on 8 vCPUs (AMD EPYC).", "the phases, bands and saddle relaxed again in r²SCAN, in our DFT code, with steps from PET-MAD (96 atoms): 674 s on 8 vCPUs (Intel Xeon).", "r²SCAN single points in our DFT code, with a search for lower electronic states (96 atoms): 520 s on 8 vCPUs (Intel Xeon).", "the phases, bands and saddle relaxed again in PBEsol, in our DFT code, with steps from PET-MAD (96 atoms): 853 s on 8 vCPUs (Intel Xeon).", "PBEsol single points in our DFT code, with a search for lower electronic states (96 atoms): 270 s on 8 vCPUs (Intel Xeon).", "the phases, bands and saddle relaxed again in LDA, in our DFT code, with steps from PET-MAD (96 atoms): 554 s on 8 vCPUs (Intel Xeon).", "LDA single points in our DFT code, with a search for lower electronic states (96 atoms): 268 s on 8 vCPUs (AMD EPYC).", "HSE06 single points in our DFT code, with a search for lower electronic states (96 atoms): 56 s on one H100."]}